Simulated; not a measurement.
{"formula": "Fe2AuAl", "space_group": "I4/mmm", "property": "electric field gradients and quadrupole couplings", "method": {"name": "r²SCAN", "program": "dft", "known_error": "These runs use the DFT code's usual PAW data, as the ground state did."}, "notes": ["The gradients are for atoms at rest. Vzz is the tensor's principal value of largest size. A coupling is the size of eQVzz/h, for the isotope's tabulated quadrupole moment Q (Stone, IAEA, INDC(NDS)-0833, 2021).", "Spin–orbit coupling is left out, which can move the gradients at and beside Au. In our tests it moved some heavy elements' by next to nothing, and Bi's in Bi₂Se₃ by over half.", "The gradients are those of the magnetic state, whose order, uneven filling of the orbitals or slight distortion can give a site a gradient or an asymmetry that the structure's symmetry forbids. Where it makes a site's atoms differ, the largest is given. An NQR line leaves out the hyperfine field of that order, which would split it.", "The remaining notes are on the crystal's structure and ground state.", "r²SCAN puts the magnetic metals Cr, Fe and Co too low in energy beside many of their compounds, so one that has been made can seem unstable, most of all where that element is among its competing phases.", "r²SCAN can give a metal moments that are too large, or that the real one lacks, and can choose the wrong order."], "caution": "Some of these results are doubtful; see the notes after them.", "values": {"sites": {"Fe": {"Vzz_1e21_V_per_m2": 3.83, "asymmetry": 0.0}, "Au": {"Vzz_1e21_V_per_m2": -23.0, "asymmetry": 0.0, "Vzz_axis": "along c", "isotope": "197Au", "quadrupole_coupling_size_MHz": 304, "highest_NQR_line_MHz": 152}, "Al": {"Vzz_1e21_V_per_m2": -0.68, "asymmetry": 0.0, "isotope": "27Al", "quadrupole_coupling_size_MHz": 2.43, "highest_NQR_line_MHz": 0.728}}}, "structure": {"cell": {"a": 3.666, "c": 8.233}, "sites": [["Fe", "4d", 0, 0.5, 0.25], ["Au", "2a", 0, 0, 0], ["Al", "2b", 0, 0, 0.5]], "relaxed_in": "r²SCAN", "starting_structure": "a calculated one from the Alexandria database"}, "ground_state": {"method": "r²SCAN", "program": "dft", "energy_above_hull_meV_per_atom": 54, "magnetic_order": "ferromagnetic"}, "notes_on_the_results": {"notes": ["By Löwdin's projections in the DFT code, Au's d orbitals hold 9.57 electrons, and dxy + dx²−y² − (dxz + dyz)/2 − dz² is −0.03, with z along the axis of Vzz. These counts move charge from anions to cations, so they compare only between sites with like neighbours, and to about 0.03 electron. A positive imbalance makes Vzz more positive, but uneven p orbitals, which aren't counted, often outweigh it.", "The gradient at Au is less sure than the known error says. Those of linear gold(I) were 11 to 38% too small, and those of square-planar gold(III) up to 1.9 mm/s off, most of all where the measured one is near zero.", "At Fe and Al, a coarser mesh of k-points may change the gradient by up to a quarter, or by 0.04 × 10²¹ V/m² where it is small."]}, "run_times": {"this_property": ["r²SCAN single point with electric field gradients (4 atoms, 21,296 k-points, spin-polarised): 77 s on 16 vCPUs (Intel Xeon).", "r²SCAN single point with electric field gradients on a coarser k-mesh as a check (4 atoms, 7,776 k-points, spin-polarised): 3.9 min on 4 vCPUs (Intel Xeon).", "r²SCAN single point (4 atoms, 3,888 k-points, spin-polarised): 1.7 min on 4 vCPUs (Intel Xeon).", "Together these used 43 vCPU-minutes."]}}